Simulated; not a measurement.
{"formula": "PdSe2", "space_group": "Pa-3", "property": "relaxed structure and ground state", "method": {"name": "LDA", "program": "dft", "in_general": "The crystal is relaxed with density functional theory in a plane-wave PAW code, using LDA, the local density approximation, with spin. DFT starts from a learned potential's guess (PET-MAD or PET-OMat) where that lies near the starting structure, and from the starting structure too where the guess goes far. A few collinear magnetic orders are tried wherever a moment survives, and the relaxation keeps the starting symmetry unless such an order lowers it. All this is at 0 K, for perfectly ordered crystals, without zero-point energy, spin–orbit coupling, a Hubbard U or long-range dispersion forces.", "caveats": ["Its PAW files were made for PBE, and in tests two programs' LDA formation energies typically differed by 0.01 eV per atom, and by 0.02 in oxides."]}, "structure": {"cell": {"a": 6.094}, "sites": [["Pd", "4a", 0, 0, 0], ["Se", "8c", 0.3827, 0.3827, 0.3827]], "relaxed_in": "LDA", "starting_structure": "a measured one from the Crystallography Open Database", "before_relaxation": {"space_group": "Pbca", "cell": {"a": 5.72, "b": 5.8, "c": 7.67}, "sites": [["Pd", "4a", 0, 0, 0], ["Se", "8c", 0.11, 0.12, 0.41]]}}, "values": {"volume_Å3_per_atom": 18.86, "density_g_per_cm3": 7.76, "formation_energy_eV_per_atom": -0.31, "band_gap_eV": 0.0, "magnetic_order": "none"}, "measured": ["The calculation began from the structure of COD 1539273 (Naturwissenschaften 44, 229, 1957)."], "notes_on_the_results": {"notes": ["Relaxed PdSe₂: space group Pa-3, 12 atoms in the primitive cell, 18.86 Å³ per atom, 7.76 g/cm³", "The crystal began in space group Pbca with 12 atoms in the primitive cell, and ended within 0.03 Å of this higher symmetry.", "Neighbours: Pd has 6 Se at 2.54 Å [PdSe₆ octahedron, angles 85 to 95°]. Se has 1 Se at 2.48 Å and 3 Pd at 2.54 Å.", "The strongest bonds, judged by their lengths, began as layers and now form a three-dimensional network. A bond that joins them, Pd–Se, has shortened from 3.28 to 2.54 Å.", "DFT ends in this structure from a learned potential's guess, which lay near the starting structure.", "Formation energy: −0.310 eV per atom, from fcc Pd (space group Fm-3m) and trigonal Se (space group P3_121).", "Magnetism: no moments. No lower state came from starting with parallel or opposed spins.", "Band gap (LDA): none, so it is a metal. The density of states at the Fermi level, averaged over about 0.1 eV, is 0.55 per eV per atom."]}, "run_times": {"this_calculation": ["LDA single point, 10 runs: from 6 s (12 atoms, 128 k-points, light settings) to 2.1 min (24 atoms, 64 k-points, spin-polarised, light settings) on 4 vCPUs, summing to 7.6 min.", "LDA relaxation (12 atoms, 72 k-points, 22 steps): 2.3 min on 4 vCPUs (AMD EPYC).", "LDA relaxation, 2 runs (12 atoms): 25 s (392 k-points, 6 steps) and 72 s (200 k-points, 8 steps) on 16 vCPUs.", "LDA single point with band energies (12 atoms, 200 k-points, bands at 184 k-points): 27 s on 16 vCPUs (Intel Xeon).", "Together these used 73 vCPU-minutes."]}}